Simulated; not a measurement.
{"formula": "SrCaIn4O8", "space_group": "R3m", "property": "electric field gradients and quadrupole couplings", "method": {"name": "r²SCAN", "program": "dft", "known_error": "In our tests on 74 crystals, 83 quadrupole couplings of various elements lay typically 10% from the measured ones, and within 25% four times in five, though small ones can be far off."}, "notes": ["The gradients are for atoms at rest. Vzz is the tensor's principal value of largest size. A coupling is the size of eQVzz/h, for the isotope's tabulated quadrupole moment Q (Stone, IAEA, INDC(NDS)-0833, 2021). A site's number counts its element's sites in the structure's order.", "Spin–orbit coupling is left out, which can move the gradients at and beside In. In our tests it moved some heavy elements' by next to nothing, and Bi's in Bi₂Se₃ by over half.", "The remaining notes are on the crystal's structure and ground state.", "The gap of an oxide of Zn, Cd, In or tetravalent Sn in r²SCAN is often half the real one."], "caution": "Some of these results are doubtful; see the notes after them.", "structure": {"cell": {"a": 6.607, "c": 16.298}, "sites": [["Sr", "3a", 0, 0, 0], ["Ca", "3a", 0, 0, 0.3765], ["In", "3a", 0, 0, 0.7591], ["In", "9b", 0.1633, 0.8367, 0.2121], ["O", "3a", 0, 0, 0.1429], ["O", "3a", 0, 0, 0.6235], ["O", "9b", 0.1592, 0.8408, 0.4697], ["O", "9b", 0.1865, 0.8135, 0.9494]], "relaxed_in": "r²SCAN", "starting_structure": "a calculated one from the Alexandria database"}, "values": {"sites": {"Sr": {"Vzz_1e21_V_per_m2": -1.78, "asymmetry": 0.0, "isotope": "87Sr", "quadrupole_coupling_size_MHz": 13.2, "highest_NQR_line_MHz": 2.19}, "Ca": {"Vzz_1e21_V_per_m2": -2.59, "asymmetry": 0.0, "isotope": "43Ca", "quadrupole_coupling_size_MHz": 2.55, "highest_NQR_line_MHz": 0.547}, "In1": {"Vzz_1e21_V_per_m2": 3.39, "asymmetry": 0.0, "Vzz_axis": "along c (towards a neighbouring O)", "isotope": "115In", "quadrupole_coupling_size_MHz": 63.4, "highest_NQR_line_MHz": 10.6}, "In2": {"Vzz_1e21_V_per_m2": 6.19, "asymmetry": 0.03, "Vzz_axis": "at 81° to its shortest bond (to O)", "isotope": "115In", "quadrupole_coupling_size_MHz": 115, "highest_NQR_line_MHz": 19.2}, "O1": {"Vzz_1e21_V_per_m2": -5.52, "asymmetry": 0.0, "isotope": "17O", "quadrupole_coupling_size_MHz": 3.42, "highest_NQR_line_MHz": 1.03}, "O2": {"Vzz_1e21_V_per_m2": 6.64, "asymmetry": 0.0, "isotope": "17O", "quadrupole_coupling_size_MHz": 4.11, "highest_NQR_line_MHz": 1.23}, "O3": {"Vzz_1e21_V_per_m2": 7.83, "asymmetry": 0.9, "isotope": "17O", "quadrupole_coupling_size_MHz": 4.84, "highest_NQR_line_MHz": 1.3}, "O4": {"Vzz_1e21_V_per_m2": -5.99, "asymmetry": 0.97, "isotope": "17O", "quadrupole_coupling_size_MHz": 3.71, "highest_NQR_line_MHz": 0.985}}}, "ground_state": {"method": "r²SCAN", "program": "dft", "energy_above_hull_meV_per_atom": 104, "magnetic_order": "none"}, "notes_on_the_results": {"notes": ["By Löwdin's projections, In1's p orbital along the axis of Vzz holds 0.37 electrons, and the two across it 0.37 each on average; In2's p orbital along the axis of Vzz holds 0.38 electrons, and the two across it 0.40 each on average. These counts move charge from anions to cations, so they compare only between sites with like neighbours, and to about 0.03 electron. In our tests an imbalance of under 0.2 electron followed the gradient poorly.", "Where the asymmetry is near 1, Vzz's sign and axis say little."]}, "run_times": {"this_property": ["r²SCAN single point with electric field gradients (14 atoms, 6×6×6 k-mesh): 18 s on 4 vCPUs (AMD EPYC).", "r²SCAN single point (14 atoms, 6×6×6 k-mesh): 24 s on 4 vCPUs (AMD EPYC).", "Together these used 2.8 vCPU-minutes."]}}